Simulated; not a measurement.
{"formula": "SrAl2SiO6", "space_group": "C2/c", "property": "Bader charges", "method": {"name": "r²SCAN, with Bader's analysis of the density", "program": "our DFT code", "known_error": "In our tests on over 100 crystals, our DFT code's and VASP's mean charges of an element differed by 0.01 e in the median, and by about 0.3 e at most, in perchlorates, where our DFT code's match a calculation with all the electrons."}, "notes": ["A Bader charge is not an oxidation state: in a salt it's usually smaller, and in an alloy it also counts how the atoms share the space.", "Our own script averages the atoms' charges, and gives any maximum of the density on a bond between two like atoms of a non-metal or metalloid to those atoms.", "The remaining notes are on the crystal's structure and ground state.", "The gap in r²SCAN is typically 20 to 30% too narrow, by our tests."], "structure": {"cell": {"a": 10.751, "b": 9.126, "c": 6.198, "beta": 120.54}, "sites": [["Sr", "4e", 0, 0.1914, 0.25], ["Al", "8f", 0.2052, 0.4381, 0.1549], ["Si", "4e", 0, 0.809, 0.25], ["O", "8f", 0.0997, 0.2836, 0.0001], ["O", "8f", 0.1047, 0.0913, 0.6925], ["O", "8f", 0.1773, 0.4396, 0.4146]], "relaxed_in": "r²SCAN", "starting_structure": "a calculated one from the Alexandria database"}, "values": {"mean_charges_e": {"Sr": 1.66, "Al": 2.57, "Si": 3.34, "O": -1.69}, "mean_basin_volumes_Å3": {"Sr": 16.7, "Al": 3.8, "Si": 2.7, "O": 17.3}}, "ground_state": {"method": "r²SCAN", "program": "our DFT code", "energy_above_hull_meV_per_atom": 72, "magnetic_order": "none"}, "run_times": {"this_property": ["Our DFT code, r²SCAN single point with Bader charges (20 atoms, 144 k-points): 12 s on 16 vCPUs (AMD EPYC)."]}}